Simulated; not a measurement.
{"material": "CuZn(110) on Ta-ended TaB₂(0001) (aluminium diboride structure)", "family": "metal films on borides", "design": {"metal": "CuZn(110)", "substrate": "TaB2(0001):Ta"}, "interface": "CuZn(110) on Ta-ended TaB₂(0001) (aluminium diboride structure)", "metal_structure": "caesium chloride", "model": "A clean film on a clean face, at 0 K. It is strained to a common cell with at least six of its atoms to a layer, and never to a smaller one or a multiple of that, even where the two lattices match, so it usually meets the face at many different sites. The work of adhesion is the work to part them, or twice the metal's surface energy if that is less. The contact angle follows from it by the Young–Dupré equation.", "method": "r²SCAN+rVV10 with PAW at 450 eV, in the DFT code. The learned potential PET-MAD searched for the face's reconstruction and the film's placing, and DFT relaxed the lowest that it found, with the ceramic's lower half held and the film's outer layers rigid. There is no dipole correction. Each material's crystal and surface energy, and an insulator's band edges, were calculated once beforehand, and aren't among this design's timed runs.", "check_against_measurements": {"summary": "The work of adhesion was compared with published wetting, mostly read at second hand (Samsonov 1973, Passerone 2006 and 2007, and others). Nearly all is of liquid drops, whose works were divided by 0.78, the median ratio of the liquids' measured tensions to the calculated surface energies. On 18 pairs, changes were 1.21 J/m² off, against 1.36 for predicting none. All 18 were calculated to wet fully, though 13 were measured at over 90°, perhaps on oxidised faces. Each value is then twice the metal's surface energy, whatever the substrate. With one disputed pair, Cu on TiB₂, the method is no better than predicting no change. The height is unchecked. Those pairs are all on TiB₂, ZrB₂ and HfB₂, so the other borides are unchecked, as are films of Sb, Bi and compounds.", "properties": {"work of adhesion": {"bar": "missed, with an error in a change of 1.21 J/m² where at most 0.45 was allowed, and 55% of signs right where 80% were needed", "least_change_taken_as_resolved": "1.3 J/m²"}}}, "known_limit": "The work to part is the strained film's, while the metal's surface energy is the unstrained one. The contact angle, the cap on the work of adhesion and any interface energy therefore mix the two, and may be biased where the strain changes the film's area by over 5%, as it does in this cell. The size of that bias wasn't calculated.", "warnings": ["The film is perfectly ordered, and none of its elements is let gather at a face. Its contact angle is only formal."], "work_of_adhesion_J_per_m2": 3.23, "work_to_part_J_per_m2": 4.09, "work_to_part_before_sides_relax_J_per_m2": 4.44, "work_to_part_by_PET_MAD_J_per_m2": 3.25, "given_back_as_sides_relax_J_per_m2": {"film": 0.27, "ceramic": 0.08}, "contact_angle_degrees": 0, "metal_surface_energy_J_per_m2": 1.61, "ceramic_surface_energy_mean_of_both_faces_J_per_m2": 2.98, "first_layer_above_highest_ceramic_atom_angstrom": 2.15, "first_layer_to_nearest_ceramic_atom": {"Cu–B": {"least_angstrom": 3.74, "mean_angstrom": 3.88, "film_atoms": 8, "film_atoms_near_the_least": 7, "near_means_within_angstrom": 0.35}, "Cu–Ta": {"least_angstrom": 2.56, "mean_angstrom": 2.64, "film_atoms": 8, "film_atoms_near_the_least": 8, "near_means_within_angstrom": 0.35}, "Zn–B": {"least_angstrom": 3.81, "mean_angstrom": 3.92, "film_atoms": 8, "film_atoms_near_the_least": 7, "near_means_within_angstrom": 0.35}, "Zn–Ta": {"least_angstrom": 2.62, "mean_angstrom": 2.69, "film_atoms": 8, "film_atoms_near_the_least": 8, "near_means_within_angstrom": 0.35}}, "in_the_top_angstrom_of_a_cell_of_the_bare_face": "1 Ta", "area_angstrom2": 90.7, "film_principal_strains": [0.0062, -0.0564], "angle_as_laid_between_film_shortest_in_plane_bond_and_face_shortest_repeat_degrees": 7.6, "k_mesh": [3, 3, 1], "crystals": ["CuZn is indexed in Pm-3m, with a = 2.906 Å, as DFT relaxed it. It started from the Crystallography Open Database's entry 9008814, which PET-MAD relaxed first."], "structure_relaxed_by_PET_MAD": {"cell_angstrom": [[-1.543, 8.018, 0.0], [-10.802, -2.673, 0.0], [0.0, 0.0, 27.788]], "elements": ["B", "B", "B", "B", "B", "B", "B", "B", "B", "B", "B", "B", "B", "B", "B", "B", "B", "B", "B", "B", "B", "B", "Ta", "Ta", "Ta", "Ta", "Ta", "Ta", "Ta", "Ta", "Ta", "Ta", "Ta", "B", "B", "B", "B", "B", "B", "B", "B", "B", "B", "B", "B", "B", "B", "B", "B", "B", "B", "B", "B", "B", "B", "Ta", "Ta", "Ta", "Ta", "Ta", "Ta", "Ta", "Ta", "Ta", "Ta", "Ta", "B", "B", "B", "B", "B", "B", "B", "B", "B", "B", "B", "B", "B", "B", "B", "B", "B", "B", "B", "B", "B", "B", "Ta", "Ta", "Ta", "Ta", "Ta", "Ta", "Ta", "Ta", "Ta", "Ta", "Ta", "Zn", "Zn", "Zn", "Zn", "Zn", "Zn", "Zn", "Zn", "Cu", "Cu", "Cu", "Cu", "Cu", "Cu", "Cu", "Cu", "Zn", "Zn", "Zn", "Zn", "Zn", "Zn", "Zn", "Zn", "Cu", "Cu", "Cu", "Cu", "Cu", "Cu", "Cu", "Cu", "Zn", "Zn", "Zn", "Zn", "Zn", "Zn", "Zn", "Zn", "Cu", "Cu", "Cu", "Cu", "Cu", "Cu", "Cu", "Cu", "Zn", "Zn", "Zn", "Zn", "Zn", "Zn", "Zn", "Zn", "Cu", "Cu", "Cu", "Cu", "Cu", "Cu", "Cu", "Cu"], "positions_angstrom": [[-9.259, 1.782, 5.5], [-10.802, 4.455, 5.5], [-6.173, 1.782, 5.5], [-7.716, 4.455, 5.5], [-7.716, -0.891, 5.5], [-3.087, 1.782, 5.5], [-4.63, 4.455, 5.5], [-4.63, -0.891, 5.5], [-10.802, -0.891, 5.5], [-1.544, 4.455, 5.5], [-3.087, 7.127, 5.5], [-7.715, 0.891, 5.5], [-9.258, 3.563, 5.5], [-4.629, 0.891, 5.5], [-6.172, 3.563, 5.5], [-7.715, 6.236, 5.5], [-1.543, 0.891, 5.5], [-3.086, 3.563, 5.5], [-4.629, 6.236, 5.5], [-9.258, -1.782, 5.5], [-10.802, 0.891, 5.5], [-1.543, 6.236, 5.5], [-9.259, -0.0, 7.149], [-10.802, 2.673, 7.149], [-6.172, -0.0, 7.149], [-7.716, 2.673, 7.149], [-9.259, 5.345, 7.149], [-3.086, -0.0, 7.149], [-4.629, 2.673, 7.149], [-6.172, 5.345, 7.149], [-1.543, 8.018, 7.149], [-1.543, 2.673, 7.149], [-3.086, 5.345, 7.149], [-9.259, 1.782, 8.772], [-10.802, 4.455, 8.772], [-6.172, 1.782, 8.772], [-7.716, 4.455, 8.772], [-7.716, -0.891, 8.772], [-3.086, 1.782, 8.772], [-4.629, 4.455, 8.772], [-4.629, -0.891, 8.772], [-10.802, -0.891, 8.772], [-1.543, 4.455, 8.772], [-3.086, 7.127, 8.772], [-7.716, 0.891, 8.772], [-9.259, 3.564, 8.772], [-4.629, 0.891, 8.772], [-6.172, 3.564, 8.772], [-7.716, 6.236, 8.772], [-1.543, 0.891, 8.772], [-3.086, 3.564, 8.772], [-4.629, 6.236, 8.772], [-9.259, -1.782, 8.772], [-10.802, 0.891, 8.772], [-1.543, 6.236, 8.772], [-9.259, -0.0, 10.424], [-10.801, 2.664, 10.425], [-6.166, 0.0, 10.426], [-7.716, 2.672, 10.419], [-9.259, 5.345, 10.417], [-3.088, 0.004, 10.433], [-4.619, 2.672, 10.429], [-6.172, 5.359, 10.425], [-0.012, 0.001, 10.428], [-1.542, 2.669, 10.438], [-3.087, 5.35, 10.43], [-9.25, 1.775, 12.082], [-10.805, 4.445, 12.05], [-6.169, 1.785, 12.068], [-7.724, 4.461, 12.058], [-7.716, -0.894, 12.059], [-3.079, 1.782, 12.123], [-4.632, 4.473, 12.074], [-4.631, -0.879, 12.103], [-10.804, -0.893, 12.085], [-1.534, 4.455, 12.087], [-3.104, 7.132, 12.095], [-7.71, 0.893, 12.063], [-9.258, 3.558, 12.063], [-4.624, 0.896, 12.098], [-6.175, 3.576, 12.044], [-7.724, 6.244, 12.08], [-1.556, 0.893, 12.121], [-3.077, 3.569, 12.082], [-4.639, 6.251, 12.104], [-9.262, -1.786, 12.062], [-10.793, 0.887, 12.091], [-1.543, 6.229, 12.082], [-9.223, -0.025, 13.616], [-10.766, 2.675, 13.636], [-6.196, 0.011, 13.628], [-7.691, 2.692, 13.6], [-9.291, 5.327, 13.601], [-3.115, -0.014, 13.739], [-4.643, 2.714, 13.576], [-6.216, 5.334, 13.622], [0.008, -0.018, 13.585], [-1.509, 2.709, 13.675], [-3.085, 5.342, 13.635], [-4.952, 5.844, 15.903], [-6.291, 9.573, 15.933], [-7.944, 5.122, 15.918], [-8.88, 9.164, 15.891], [-10.842, 4.517, 15.854], [-11.664, 8.855, 15.975], [-13.37, 4.223, 15.872], [-14.25, 7.702, 16.273], [-4.447, 8.2, 16.373], [-3.671, 3.826, 15.82], [-6.92, 7.259, 15.998], [-6.189, 3.496, 15.825], [-9.705, 6.86, 15.879], [-9.01, 2.974, 15.878], [-12.24, 6.548, 15.848], [-12.163, 2.117, 15.833], [-5.82, 7.761, 18.235], [-4.947, 3.817, 18.059], [-8.44, 7.135, 18.074], [-7.648, 3.157, 18.021], [-11.1, 6.492, 18.08], [-10.37, 2.515, 18.001], [-13.724, 5.902, 18.174], [-13.117, 1.763, 18.092], [-3.928, 6.228, 18.12], [-4.868, 10.073, 18.181], [-6.665, 5.467, 18.023], [-7.514, 9.479, 18.124], [-9.404, 4.809, 18.015], [-10.163, 8.835, 18.092], [-12.109, 4.129, 18.1], [-12.786, 8.219, 18.169], [-5.361, 5.866, 20.233], [-6.133, 9.875, 20.233], [-8.062, 5.198, 20.233], [-8.833, 9.207, 20.233], [-10.762, 4.529, 20.233], [-11.534, 8.539, 20.233], [-13.463, 3.861, 20.233], [-14.234, 7.87, 20.233], [-4.397, 8.204, 20.233], [-3.625, 4.195, 20.233], [-7.097, 7.536, 20.233], [-6.326, 3.527, 20.233], [-9.798, 6.868, 20.233], [-9.026, 2.859, 20.233], [-12.498, 6.2, 20.233], [-11.726, 2.191, 20.233], [-5.747, 7.87, 22.288], [-4.975, 3.861, 22.288], [-8.448, 7.202, 22.288], [-7.676, 3.193, 22.288], [-11.148, 6.534, 22.288], [-10.376, 2.525, 22.288], [-13.848, 5.866, 22.288], [-13.077, 1.857, 22.288], [-4.011, 6.2, 22.288], [-4.782, 10.209, 22.288], [-6.711, 5.532, 22.288], [-7.483, 9.541, 22.288], [-9.412, 4.864, 22.288], [-10.183, 8.873, 22.288], [-12.112, 4.195, 22.288], [-12.884, 8.204, 22.288]]}, "structure_relaxed_by_DFT": {"cell_angstrom": [[-1.543, 8.018, 0.0], [-10.802, -2.673, 0.0], [0.0, 0.0, 27.788]], "elements": ["B", "B", "B", "B", "B", "B", "B", "B", "B", "B", "B", "B", "B", "B", "B", "B", "B", "B", "B", "B", "B", "B", "Ta", "Ta", "Ta", "Ta", "Ta", "Ta", "Ta", "Ta", "Ta", "Ta", "Ta", "B", "B", "B", "B", "B", "B", "B", "B", "B", "B", "B", "B", "B", "B", "B", "B", "B", "B", "B", "B", "B", "B", "Ta", "Ta", "Ta", "Ta", "Ta", "Ta", "Ta", "Ta", "Ta", "Ta", "Ta", "B", "B", "B", "B", "B", "B", "B", "B", "B", "B", "B", "B", "B", "B", "B", "B", "B", "B", "B", "B", "B", "B", "Ta", "Ta", "Ta", "Ta", "Ta", "Ta", "Ta", "Ta", "Ta", "Ta", "Ta", "Zn", "Zn", "Zn", "Zn", "Zn", "Zn", "Zn", "Zn", "Cu", "Cu", "Cu", "Cu", "Cu", "Cu", "Cu", "Cu", "Zn", "Zn", "Zn", "Zn", "Zn", "Zn", "Zn", "Zn", "Cu", "Cu", "Cu", "Cu", "Cu", "Cu", "Cu", "Cu", "Zn", "Zn", "Zn", "Zn", "Zn", "Zn", "Zn", "Zn", "Cu", "Cu", "Cu", "Cu", "Cu", "Cu", "Cu", "Cu", "Zn", "Zn", "Zn", "Zn", "Zn", "Zn", "Zn", "Zn", "Cu", "Cu", "Cu", "Cu", "Cu", "Cu", "Cu", "Cu"], "positions_angstrom": [[-9.259, 1.782, 5.5], [-10.802, 4.455, 5.5], [-6.173, 1.782, 5.5], [-7.716, 4.455, 5.5], [-7.716, -0.891, 5.5], [-3.087, 1.782, 5.5], [-4.63, 4.455, 5.5], [-4.63, -0.891, 5.5], [-10.802, -0.891, 5.5], [-1.544, 4.455, 5.5], [-3.087, 7.127, 5.5], [-7.715, 0.891, 5.5], [-9.258, 3.563, 5.5], [-4.629, 0.891, 5.5], [-6.172, 3.563, 5.5], [-7.715, 6.236, 5.5], [-1.543, 0.891, 5.5], [-3.086, 3.563, 5.5], [-4.629, 6.236, 5.5], [-9.258, -1.782, 5.5], [-10.802, 0.891, 5.5], [-1.543, 6.236, 5.5], [-9.259, -0.0, 7.149], [-10.802, 2.673, 7.149], [-6.172, -0.0, 7.149], [-7.716, 2.673, 7.149], [-9.259, 5.345, 7.149], [-3.086, -0.0, 7.149], [-4.629, 2.673, 7.149], [-6.172, 5.345, 7.149], [-1.543, 8.018, 7.149], [-1.543, 2.673, 7.149], [-3.086, 5.345, 7.149], [-9.259, 1.782, 8.772], [-10.802, 4.455, 8.772], [-6.172, 1.782, 8.772], [-7.716, 4.455, 8.772], [-7.716, -0.891, 8.772], [-3.086, 1.782, 8.772], [-4.629, 4.455, 8.772], [-4.629, -0.891, 8.772], [-10.802, -0.891, 8.772], [-1.543, 4.455, 8.772], [-3.086, 7.127, 8.772], [-7.716, 0.891, 8.772], [-9.259, 3.564, 8.772], [-4.629, 0.891, 8.772], [-6.172, 3.564, 8.772], [-7.716, 6.236, 8.772], [-1.543, 0.891, 8.772], [-3.086, 3.564, 8.772], [-4.629, 6.236, 8.772], [-9.259, -1.782, 8.772], [-10.802, 0.891, 8.772], [-1.543, 6.236, 8.772], [-9.259, -0.002, 10.417], [-10.805, 2.668, 10.42], [-6.174, 0.001, 10.417], [-7.711, 2.673, 10.412], [-9.262, 5.344, 10.414], [-3.087, 0.003, 10.421], [-4.624, 2.673, 10.42], [-6.174, 5.351, 10.421], [-0.004, -0.001, 10.419], [-1.543, 2.669, 10.427], [-3.09, 5.347, 10.426], [-9.256, 1.773, 12.075], [-10.808, 4.443, 12.05], [-6.168, 1.777, 12.066], [-7.723, 4.46, 12.058], [-7.716, -0.894, 12.062], [-3.076, 1.774, 12.132], [-4.632, 4.471, 12.074], [-4.627, -0.876, 12.097], [-10.809, -0.895, 12.086], [-1.54, 4.449, 12.085], [-3.106, 7.136, 12.094], [-7.712, 0.893, 12.06], [-9.256, 3.555, 12.057], [-4.62, 0.888, 12.096], [-6.172, 3.571, 12.047], [-7.719, 6.245, 12.079], [-1.56, 0.889, 12.13], [-3.075, 3.558, 12.085], [-4.638, 6.254, 12.098], [-9.264, -1.787, 12.065], [-10.799, 0.882, 12.083], [-1.547, 6.225, 12.078], [-9.227, -0.023, 13.607], [-10.772, 2.674, 13.626], [-6.201, 0.008, 13.629], [-7.691, 2.693, 13.594], [-9.291, 5.321, 13.597], [-3.129, -0.031, 13.771], [-4.65, 2.709, 13.567], [-6.209, 5.335, 13.614], [0.012, -0.026, 13.583], [-1.497, 2.719, 13.689], [-3.087, 5.339, 13.62], [-4.988, 5.818, 15.917], [-6.23, 9.559, 15.915], [-7.94, 5.099, 15.891], [-8.863, 9.164, 15.889], [-10.838, 4.53, 15.857], [-11.637, 8.817, 15.958], [-13.364, 4.149, 15.866], [-14.288, 7.69, 16.248], [-4.41, 8.155, 16.36], [-3.654, 3.859, 15.772], [-6.921, 7.253, 15.948], [-6.175, 3.473, 15.787], [-9.712, 6.863, 15.821], [-9.041, 2.962, 15.814], [-12.287, 6.523, 15.842], [-12.121, 2.098, 15.814], [-5.825, 7.765, 18.205], [-4.934, 3.834, 18.026], [-8.434, 7.148, 18.038], [-7.654, 3.159, 17.968], [-11.093, 6.498, 18.057], [-10.375, 2.523, 17.952], [-13.713, 5.909, 18.158], [-13.113, 1.767, 18.074], [-3.93, 6.232, 18.116], [-4.87, 10.074, 18.168], [-6.666, 5.465, 17.996], [-7.503, 9.505, 18.1], [-9.393, 4.822, 18.002], [-10.164, 8.846, 18.086], [-12.11, 4.127, 18.091], [-12.79, 8.223, 18.136], [-5.354, 5.866, 20.208], [-6.126, 9.875, 20.208], [-8.055, 5.198, 20.208], [-8.826, 9.207, 20.208], [-10.755, 4.529, 20.208], [-11.527, 8.538, 20.208], [-13.456, 3.861, 20.208], [-14.227, 7.87, 20.208], [-4.39, 8.204, 20.208], [-3.618, 4.195, 20.208], [-7.09, 7.536, 20.208], [-6.319, 3.527, 20.208], [-9.791, 6.868, 20.208], [-9.019, 2.859, 20.208], [-12.491, 6.2, 20.208], [-11.72, 2.191, 20.208], [-5.74, 7.87, 22.263], [-4.968, 3.861, 22.263], [-8.44, 7.202, 22.263], [-7.669, 3.193, 22.263], [-11.141, 6.534, 22.263], [-10.369, 2.525, 22.263], [-13.841, 5.866, 22.263], [-13.07, 1.856, 22.263], [-4.004, 6.2, 22.263], [-4.776, 10.209, 22.263], [-6.704, 5.532, 22.263], [-7.476, 9.541, 22.263], [-9.405, 4.863, 22.263], [-10.176, 8.873, 22.263], [-12.105, 4.195, 22.263], [-12.877, 8.204, 22.263]]}, "work_of_adhesion_is_capped": "The calculated work to part is larger than the metal's own work of cohesion, so the work of adhesion is the latter. The work to part is the interface's, and a margin of under about 0.1 J/m² doesn't settle which would break first.", "run_times": ["search of a film's placings with PET-MAD (163 atoms): 64 s on 16 vCPUs (Intel Xeon).", "r²SCAN+rVV10 relaxation of a slab, 5 runs (64 to 163 atoms): 39 to 583 s each on 16 vCPUs (AMD EPYC)."]}